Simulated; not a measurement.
{"formula": "SrFe2Rh3", "space_group": "P6/mmm", "property": "plasma frequency and Fermi velocity", "method": {"name": "r²SCAN", "program": "The DFT code and BoltzTraP2 26.3.1", "known_error": "In our tests on 28 metals, its plasma frequencies missed the measured ones by 13% in the median and were mostly too high, most of all in the magnets Fe and FeSn, at 1.7 and 2.6 times the measured."}, "notes": ["BoltzTraP2 interpolated the bands from 2592 irreducible k-points. The sums over the Fermi surface are at 300 K, without spin–orbit coupling. The plasma frequency is Drude's, unscreened. All electrons are taken to have one mean free path λ, which isn't calculated. Correlations that make electrons heavier are left out.", "These are the figures of the magnetic order that is given, and can change much with that order.", "The remaining notes are on the crystal's structure and ground state.", "r²SCAN puts the magnetic metals Cr, Fe and Co too low in energy beside many of their compounds, so one that has been made can seem unstable, most of all where that element is among its competing phases.", "r²SCAN can give a metal moments that are too large, or that the real one lacks, and can choose the wrong order."], "structure": {"cell": {"a": 5.567, "c": 3.855}, "sites": [["Sr", "1a", 0, 0, 0], ["Fe", "2c", "1/3", "2/3", 0], ["Rh", "3g", 0.5, 0, 0.5]], "relaxed_in": "r²SCAN", "starting_structure": "a calculated one from the Alexandria database"}, "values": {"plasma_frequency_eV": 3.57, "rms_fermi_velocity_1e5_m_per_s": 3.71, "resistivity_times_mean_free_path_1e-16_ohm_m2": 15.6, "lowest_plasma_frequency_eV": 3.06, "highest_plasma_frequency_eV": 4.41, "resistivity_times_mean_free_path_along_best_axis_1e-16_ohm_m2": 9.54, "resistivity_times_mean_free_path_along_worst_axis_1e-16_ohm_m2": 23.0, "spin_polarisation_of_current_percent": 12}, "ground_state": {"method": "r²SCAN", "program": "dft", "energy_above_hull_meV_per_atom": 92, "magnetic_order": "ferromagnetic"}, "notes_on_the_results": {"notes": ["The plasma frequency is 3.06 eV in the ab plane and 4.41 along c, with a root mean square of 3.57.", "The resistivity times λ is 23.0 × 10⁻¹⁶ Ω m² in the ab plane and 9.54 along c, with a harmonic mean of 15.6.", "The mean plasma frequency is 2.67 eV for the majority spin and 2.36 eV for the minority spin, which add in squares. In these sums the two spins have 0.37 and 0.24 states per eV and atom, with root-mean-square velocities of 3.58 and 3.91 × 10⁵ m/s. With one relaxation time, the current's spin polarisation is 12%, in favour of the majority spin."]}, "run_times": {"this_property": ["r²SCAN single point with band energies, 13 runs (6 atoms, 1,872 k-points, spin-polarised): from 13 s to 49 s (both of those: bands at 320 k-points) on 16 vCPUs, summing to 4.1 min.", "BoltzTraP2, band interpolation and Boltzmann transport, 5 runs (6 atoms, 13 bands): from 8 s (84 irreducible k-points) to 67 s (2,592 irreducible k-points) on 4 vCPUs (Intel Xeon), summing to 1.9 min.", "Together these used 73 vCPU-minutes."]}}